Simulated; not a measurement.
{"formula": "Sc2Ag3In3", "space_group": "Pmmm", "property": "relaxed structure and formation energy", "method": {"name": "r²SCAN", "program": "dft", "known_error": "On alloys and other crystals with few anions or none in our tests, it missed measured formation enthalpies by 0.05 eV per atom and volumes by 1.5% on average. Its competing phases and elements may have used any of our builds. Put on one zero, their energies agreed within 0.13 meV per atom in nine of ten, but about one magnetic run in fifty ended in another state."}, "notes": ["A learned potential took the relaxation's first steps, and DFT finished it. No distortion of lower symmetry was looked for, except any that an order of spins or orbitals brings, so the crystal may be unstable against one.", "The hull is built from a list of measured and predicted phases of these elements, in the same method. Most of those were relaxed by a learned potential and then loosely by DFT, which in a few left the potential's cell as it was.", "In our tests the cohesive energies of 22 transition metals missed by 0.4 eV per atom on average, and a compound carries its elements' errors in proportion.", "The states at the Fermi level are averaged over about 0.1 eV.", "A label such as Ag1 counts that element's sites, in the structure's order.", "The formation energy is relative to hcp Sc (ferromagnetic in r²SCAN, unlike the real metal; the moments lower that metal by about 40 meV per Sc atom), fcc Ag and tetragonal In.", "Our list of phases has no other structure of this formula, so none was compared."], "values": {"formation_energy_eV_per_atom": -0.272, "energy_above_hull_meV_per_atom": 89, "cohesive_energy_eV_per_atom": 3.25, "band_gap_eV": 0.0, "states_at_fermi_level_per_eV_per_atom": 0.69, "unenhanced_sommerfeld_coefficient_mJ_per_K2_per_mol_of_atoms": 1.63, "density_g_per_cm3": 7.69, "volume_Å3_per_atom": 20.46, "magnetic_order": "none", "dimensions_of_bonding": 3, "is_polar": false, "nearest_neighbours_Å": {"Ag–In": 3.02, "Sc–Ag": 3.03, "Sc–In": 3.07}, "neighbours": {"Sc": "6 Ag (2 at 3.03 and 4 at 3.08 Å) and 6 In (4 at 3.07 and 2 at 3.11 Å) [cuboctahedron]", "Ag1": "4 Sc at 3.03 Å, 4 Ag at 3.06 Å and 4 In at 3.08 Å [cuboctahedron]", "Ag2": "6 In (2 at 3.02, 2 at 3.08 and 2 at 3.12 Å), 2 Ag at 3.06 Å and 4 Sc at 3.08 Å [cuboctahedron]", "In1": "4 Sc at 3.07 Å, 4 In at 3.08 Å and 4 Ag at 3.12 Å [cuboctahedron]", "In2": "8 Ag (4 at 3.02 and 4 at 3.08 Å) and 4 Sc at 3.07 Å [cuboctahedron]", "In3": "4 Ag at 3.08 Å, 4 In at 3.08 Å and 4 Sc at 3.11 Å [cuboctahedron]"}, "lowest_mixture_of_other_formulas": [{"formula": "ScAg2In", "space_group": "Fm-3m", "share_of_atoms": 0.667, "formation_energy_eV_per_atom": -0.337, "structure_is_from": "the Materials Project"}, {"formula": "Sc2AgIn5", "space_group": "Pbam", "share_of_atoms": 0.333, "formation_energy_eV_per_atom": -0.409, "structure_is_by_analogy": true}], "energy_above_that_mixture_meV_per_atom": 89}, "structure": {"cell": {"a": 4.291, "b": 4.41, "c": 8.651}, "sites": [["Sc", "2q", 0, 0, 0.247], ["Ag", "1b", 0.5, 0, 0], ["Ag", "2t", 0.5, 0.5, 0.2453], ["In", "1d", 0.5, 0, 0.5], ["In", "1e", 0, 0.5, 0], ["In", "1g", 0, 0.5, 0.5]], "relaxed_in": "r²SCAN", "before_relaxation": {"source": "a calculated one from the Alexandria database", "space_group": "Pmmm", "cell": {"a": 4.35, "b": 4.491, "c": 8.577}, "sites": [["Sc", "2q", 0, 0, 0.2476], ["Ag", "1b", 0.5, 0, 0], ["Ag", "2t", 0.5, 0.5, 0.2436], ["In", "1d", 0.5, 0, 0.5], ["In", "1e", 0, 0.5, 0], ["In", "1g", 0, 0.5, 0.5]]}}, "notes_on_the_results": {"notes": ["No lower state came from starting with parallel or opposed spins."]}, "run_times": {"relaxation_and_ground_state": ["The learned potential PET-MAD, first guess at the structure, which DFT may not use (8 atoms): 12 s on 4 vCPUs (AMD EPYC).", "r²SCAN single point, 10 runs (8 atoms): from 8 s (196 k-points, light settings) to 41 s (196 k-points, spin-polarised, light settings) on 4 vCPUs (Intel Xeon), summing to 3.3 min.", "r²SCAN single point, 4 runs (16 atoms, spin-polarised, light settings): from 11 s (112 k-points) to 23 s (108 k-points) on 16 vCPUs (Intel Xeon), summing to 70 s.", "r²SCAN relaxation, 2 runs (8 atoms): 14 s (512 k-points, 4 steps) and 15 s (216 k-points, 7 steps) on 16 vCPUs (Intel Xeon).", "r²SCAN single point with band energies (8 atoms, 294 k-points, bands at 246 k-points): 13 s on 16 vCPUs (Intel Xeon).", "Together these used 44 vCPU-minutes."]}}